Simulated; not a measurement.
{"formula": "CaNiO3", "space_group": "P6_3mc", "property": "Seebeck coefficient against doping and temperature", "of": {"carriers": "holes"}, "method": {"name": "Boltzmann equation at a constant relaxation time, on HSE06's bands with spin–orbit coupling", "program": "The DFT code and BoltzTraP2 26.3.1", "known_error": "In our only tests with gaps over 1 eV in r²SCAN, on three oxides and TiCoSb, whose gaps reach 2.2 eV, it fell short of all 14 measured coefficients, typically by a third. Our tests had bands that were fitted to HSE06's levels at fewer k-points."}, "notes": ["Each mass is that of one parabolic band with as many holes and the same conductivity or Seebeck coefficient.", "The values without an axis are for grains of all orientations side by side.", "While one sign of carrier conducts, the coefficient depends on how the relaxation time changes with energy, and not on its length. The second set of values has scattering in proportion to the density of states, which in doped crystals missed measurements by more, nearly always falling short, and sometimes had the wrong sign.", "Doping only moves the Fermi level in the static crystal's bands, which is crude at 10²¹ per cm³. Phonon drag and polarons are left out, and whether the crystal can be so doped or so heated isn't calculated.", "The remaining notes are on the crystal's structure and ground state.", "In a compound of low-spin Fe, Co or Ni without moments, the gap in r²SCAN+U can be too wide as well as too narrow."], "caution": "The crystal's structure or ground state is in some doubt; see the notes after the results.", "structure": {"cell": {"a": 5.205, "c": 4.783}, "sites": [["Ca", "2b", "1/3", "2/3", 0], ["Ni", "2a", 0, 0, 0.1343], ["O", "6c", 0.1569, 0.8431, 0.3804]], "relaxed_in": "r²SCAN+U (U = 2.4 eV on Ni)", "starting_structure": "a calculated one from the Materials Project"}, "values": {"net_doping_per_cm3": [1e+18, 1e+19, 1e+20, 1e+21], "seebeck_coefficient_microvolt_per_K": {"300 K": [566, 369, 182, 73], "600 K": [687, 489, 298, 161], "900 K": [786, 588, 393, 224]}, "seebeck_coefficient_with_scattering_by_density_of_states_microvolt_per_K": {"300 K": [519, 322, 137, -9], "600 K": [602, 404, 209, 40], "900 K": [667, 468, 272, 94]}, "seebeck_coefficient_by_axis_microvolt_per_K": {"a": {"300 K": [566, 369, 182, 75], "600 K": [687, 490, 299, 162], "900 K": [786, 588, 393, 225]}, "c": {"300 K": [566, 369, 182, 67], "600 K": [684, 486, 295, 160], "900 K": [784, 586, 392, 224]}}, "conductivity_over_relaxation_time_1e18_per_ohm_m_s": {"300 K": [0.016, 0.16, 1.6, 12], "600 K": [0.014, 0.14, 1.3, 11], "900 K": [0.011, 0.11, 1.1, 9.8]}, "conductivity_over_relaxation_time_by_axis_1e18_per_ohm_m_s": {"a": {"300 K": [0.019, 0.19, 1.9, 15], "600 K": [0.017, 0.17, 1.6, 14], "900 K": [0.013, 0.13, 1.3, 12]}, "c": {"300 K": [0.0093, 0.093, 0.92, 6.7], "600 K": [0.0079, 0.078, 0.77, 6.3], "900 K": [0.0063, 0.063, 0.62, 5.5]}}, "fermi_level_below_the_valence_band_top_eV": {"300 K": [-0.11, -0.05, 0.03, 0.17], "600 K": [-0.27, -0.16, -0.03, 0.13], "900 K": [-0.48, -0.31, -0.12, 0.08]}, "conductivity_mass_in_electron_masses": {"300 K": [1.8, 1.8, 1.8, 2.3], "600 K": [2.1, 2.1, 2.1, 2.5], "900 K": [2.6, 2.6, 2.6, 2.9]}, "seebeck_mass_in_electron_masses": {"300 K": [1.8, 1.8, 1.8, 2.5], "600 K": [2.2, 2.2, 2.3, 3.4], "900 K": [3.2, 3.2, 3.3, 3.9]}, "highest_power_factor_over_relaxation_time_1e10_W_per_m_K2_s": {"300 K": 6.4, "600 K": 29, "900 K": 49}, "doping_at_that_power_factor_per_cm3": {"300 K": 1e+21, "600 K": 1e+21, "900 K": 1e+21}, "seebeck_coefficient_at_that_power_factor_microvolt_per_K": {"300 K": 73, "600 K": 161, "900 K": 224}, "with_a_coefficient_of_at_least_100_microvolt_per_K": {"highest_power_factor_over_relaxation_time_1e10_W_per_m_K2_s": {"300 K": 5.5}, "doping_at_that_power_factor_per_cm3": {"300 K": 2e+20}, "seebeck_coefficient_at_that_power_factor_microvolt_per_K": {"300 K": 138}}, "gap_of_these_bands_eV": 2.94}, "ground_state": {"method": "r²SCAN+U", "program": "dft", "energy_above_hull_meV_per_atom": 66, "magnetic_order": "none"}, "notes_on_the_results": {"notes": ["HSE06's levels were calculated at every k-point. A rough fit to them, from r²SCAN's bands, served only to choose the first of those k-points.", "The bands have a gap of 2.94 eV, against a gap of 1.68 eV in r²SCAN with spin–orbit coupling.", "Within 0.3 eV of their top, the valence bands have maxima at Γ (one valley), at Γ (one valley, 0.20 eV lower) and at Γ (one valley, 0.23 eV lower).", "The sums count the calculated bands' states within 1.2 eV of the band edges, with BoltzTraP2's limit on the Fermi function's argument (fd._FD_XMAX) set to 60. For the second set, our script finds the mean squared velocity at each energy in bins of 0.005 meV, on up to eight randomly shifted k-meshes.", "BoltzTraP2 interpolated the bands from 88 k-points that symmetry leaves distinct, and misses further points near the edges by about 2 meV. As a check, the sums were repeated with those further points in the interpolation, with other random shifts. That changes the given tables of Seebeck coefficients and conductivities by 4% or less, with a coefficient's size taken as at least 86 μV/K and at most 500.", "The highest power factor is sought among the dopings of 10¹⁷ to 10²¹ per cm³ that give the coefficient the carriers' own sign, and leave the Fermi level within 0.5 eV of the gap. At 300, 600 and 900 K it is still rising at one of those limits. At 300 K its coefficient is under 100 μV/K in size, so the carriers' own conduction of heat would leave a poor thermoelectric.", "The remaining notes are on the crystal's structure and ground state.", "The crystal's relaxation moved far from the starting structure.", "Another structure of this formula, one from our own calculations in space group P6_322, lies 55 meV per atom below the crystal."]}, "run_times": {"this_property": ["r²SCAN single point, 2 runs (10 atoms): 6 s (5×5×5 k-mesh) and 10 s (392 k-points) on 4 vCPUs (AMD EPYC).", "r²SCAN single point with band energies, 2 runs (10 atoms, 5×5×5 k-mesh): 8 s (bands at 21 k-points) and 13 s (bands at 69 k-points) on 4 vCPUs (AMD EPYC).", "r²SCAN+SOC single point with band energies, 3 runs (10 atoms, 5×5×5 k-mesh): from 11 s (bands at 39 k-points) to 15 s (bands at 83 k-points) on 16 vCPUs (AMD EPYC), summing to 38 s.", "r²SCAN+SOC single point with band energies, 2 runs (10 atoms, 5×5×5 k-mesh): 11 s (bands at 5 k-points) and 19 s (bands at 12 k-points) on 4 vCPUs (AMD EPYC).", "Gaussian-process model of a hybrid's correction to the bands, 5 runs: 1 to 4 s each on 4 vCPUs (AMD EPYC), summing to 13 s.", "HSE06+SOC single point with band energies, 4 runs (10 atoms, 4×4×4 k-mesh, light settings): from 1.8 min (bands at 12 k-points) to 2.3 min (bands at 18 k-points) on 16 vCPUs (AMD EPYC), summing to 8.1 min.", "HSE06+SOC single point with band energies, 2 runs (10 atoms, 4×4×4 k-mesh, light settings): 4.4 min (bands at 75 k-points) and 7.5 min (bands at 76 k-points) on 16 vCPUs (Intel Xeon).", "BoltzTraP2, band interpolation and Boltzmann transport, 2 runs (10 atoms, 22 bands): 53 s (88 irreducible k-points) and 62 s (128 irreducible k-points) on 4 vCPUs (AMD EPYC).", "BoltzTraP2, band interpolation and search for valleys (10 atoms, 22 bands, 88 irreducible k-points): 5 s on 4 vCPUs (AMD EPYC).", "Together these used 5.7 vCPU-hours."]}}